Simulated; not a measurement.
{"formula": "Ga2Se3", "space_group": "I4_1md", "property": "surface energy and band edges", "of": {"face": "(1 0 1)", "terminations": ["Se, with Se at 0.56 Å and Se at 1.49 Å beneath it as cut", "Ga, with 3 Se at 1.55 Å beneath it as cut"]}, "method": {"name": "r²SCAN+rVV10 on a slab", "program": "dft"}, "notes": ["The cut breaks 4.3 Ga–Se (2.36 to 2.41 Å) bonds per nm², for the two new faces together.", "The slab's two sides differ, so its energy and stress are their means, and any pair of numbers is in the order of the terminations.", "The slab is bare and stoichiometric. A learned potential (PET-OMat) chose its cut.", "The remaining notes are on the crystal's structure and ground state.", "The gap in r²SCAN+rVV10 is typically 20 to 30% too narrow, by our tests."], "caution": "Some of these results are doubtful; see the notes after them.", "structure": {"cell": {"a": 7.072, "c": 10.95}, "sites": [["Ga", "8b", 0, 0.2328, 0], ["Se", "4a", 0, 0, 0.6212], ["Se", "8b", 0, 0.2454, 0.22]], "relaxed_in": "r²SCAN+rVV10", "starting_structure": "a calculated one from the Open Quantum Materials Database", "slab": {"atoms": 40, "thickness_A": 23.8, "surface_cell": {"a": 7.07, "b": 7.42, "gamma": 118.5}}}, "values": {"mean_surface_energy_J_per_m2": null, "ionisation_energy_eV": null, "electron_affinity_eV": null}, "ground_state": {"method": "r²SCAN+rVV10", "program": "dft", "energy_above_hull_meV_per_atom": 27, "magnetic_order": "none"}, "notes_on_the_results": {"notes": ["As cut, the slab has an electric field inside, from a polar cut or from charge that passes between its sides, and it wasn't relaxed. Another termination of this face needn't have one. Such a field tilts a slab's levels, and makes its energy depend on its thickness. So its figures are unreliable, and none is given as a value.", "The remaining notes are on the crystal's structure and ground state.", "The crystal lies 27 meV per atom above another structure of this formula, a measured one (COD 2020137) in space group Cc."], "on_the_method": {"known_error": "None applies, since it gives no value."}}, "run_times": {"this_property": ["The learned potential PET-OMat, first guess at the structure, which DFT may not use (10 atoms): 9 s on 4 vCPUs (AMD EPYC).", "The learned potential PET-OMat, screening and relaxations of candidate slabs, 3 runs (at most 128 atoms): from 68 s (1 face) to 5.6 min (12 faces) on 16 vCPUs (AMD EPYC), summing to 8.2 min.", "r²SCAN+rVV10 relaxation in a fixed cell, 7 runs (cell with vacuum): from 33 s (30 atoms, 9 k-points, 6 steps) to 12 min (80 atoms, 15 k-points, 11 steps) on 16 vCPUs, summing to 23 min.", "r²SCAN+rVV10 single point, 17 runs: from 14 s (40 atoms, 2 k-points, cell with vacuum) to 6.2 min (80 atoms, 40 k-points, cell with vacuum) on 16 vCPUs (AMD EPYC), summing to 31 min.", "r²SCAN+rVV10 single point, 5 runs: from 11 s (10 atoms, 45 k-points) to 27 s (20 atoms, 30 k-points) on 4 vCPUs (AMD EPYC), summing to 96 s.", "r²SCAN+rVV10 single point with band energies, 3 runs (cell with vacuum): from 58 s (40 atoms, 9 k-points, bands at 20 k-points) to 9.3 min (80 atoms, 40 k-points, bands at 17 k-points) on 16 vCPUs (AMD EPYC), summing to 13 min.", "r²SCAN+rVV10 single point with band energies, 2 runs (10 atoms, bands at 1 k-point): 10 s (3×3×3 k-mesh) and 14 s (75 k-points) on 4 vCPUs (AMD EPYC).", "HSE06 single point with band energies (10 atoms, 75 k-points, bands at 3 k-points): 30 s on 16 vCPUs (AMD EPYC).", "HSE06 single point, 3 runs (cell with vacuum): from 47 s (30 atoms, 4 k-points) to 11 min (60 atoms, 6 k-points) on 16 vCPUs (AMD EPYC), summing to 12 min.", "Together these used 24 vCPU-hours.", "These runs were for 4 cuts of its faces together."]}}